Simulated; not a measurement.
{"formula": "Rh3PdGe2", "space_group": "Pmc2_1", "property": "relaxed structure and formation energy", "method": {"name": "r²SCAN", "program": "dft", "known_error": "On alloys and other crystals with few anions or none in our tests, it missed measured formation enthalpies by 0.05 eV per atom and volumes by 1.5% on average. Its competing phases and elements may have used any of our builds. Put on one zero, their energies agreed within 0.13 meV per atom in nine of ten, but about one magnetic run in fifty ended in another state."}, "notes": ["A learned potential took the relaxation's first steps, and DFT finished it. No distortion of lower symmetry was looked for, except any that an order of spins or orbitals brings, so the crystal may be unstable against one.", "The hull is built from a list of measured and predicted phases of these elements, in the same method. Most of those were relaxed by a learned potential and then loosely by DFT, which in a few left the potential's cell as it was.", "In our tests the cohesive energies of 22 transition metals missed by 0.4 eV per atom on average, and a compound carries its elements' errors in proportion.", "The states at the Fermi level are averaged over about 0.1 eV.", "A label such as Rh1 counts that element's sites, in the structure's order.", "The formation energy is relative to fcc Rh, fcc Pd (ferromagnetic in r²SCAN, unlike the real metal; the moments lower that metal by about 10 meV per Pd atom) and diamond Ge.", "Our list of phases has no other structure of this formula, so none was compared."], "structure": {"cell": {"a": 4.025, "b": 7.504, "c": 5.645}, "sites": [["Rh", "2a", 0, 0.0519, 0], ["Rh", "2a", 0, 0.322, 0.3681], ["Rh", "2b", 0.5, 0.1807, 0.6889], ["Pd", "2b", 0.5, 0.4468, 0.0609], ["Ge", "2a", 0, 0.3514, 0.8007], ["Ge", "2b", 0.5, 0.1389, 0.2596]], "relaxed_in": "r²SCAN", "before_relaxation": {"source": "a calculated one from the Alexandria database", "space_group": "Pmc2_1", "cell": {"a": 4.079, "b": 7.617, "c": 5.63}, "sites": [["Rh", "2a", 0, 0.0486, 0], ["Rh", "2a", 0, 0.3226, 0.365], ["Rh", "2b", 0.5, 0.1799, 0.6903], ["Pd", "2b", 0.5, 0.4503, 0.0587], ["Ge", "2a", 0, 0.3497, 0.8045], ["Ge", "2b", 0.5, 0.1407, 0.2534]]}}, "values": {"formation_energy_eV_per_atom": -0.482, "energy_above_hull_meV_per_atom": 8, "cohesive_energy_eV_per_atom": 5.18, "band_gap_eV": 0.0, "states_at_fermi_level_per_eV_per_atom": 0.61, "unenhanced_sommerfeld_coefficient_mJ_per_K2_per_mol_of_atoms": 1.44, "density_g_per_cm3": 10.92, "volume_Å3_per_atom": 14.21, "magnetic_order": "none", "dimensions_of_bonding": 3, "is_polar": true, "nearest_neighbours_Å": {"Rh–Ge": 2.43, "Pd–Ge": 2.57}, "neighbours": {"Rh1": "5 Ge (1 at 2.51, 2 at 2.57 and 2 at 2.82 Å) and 8 Rh at 2.84 to 2.93 Å", "Rh2": "4 Ge (1 at 2.45, 1 at 2.48 and 2 at 2.51 Å), 4 Pd (2 at 2.82 and 2 at 2.87 Å) and 4 Rh (2 at 2.90 and 2 at 2.91 Å)", "Rh3": "4 Ge (1 at 2.43, 1 at 2.44 and 2 at 2.47 Å), 6 Rh (2 at 2.84, 2 at 2.87 and 2 at 2.91 Å) and 2 Pd at 2.89 and 2.90 Å", "Pd": "5 Ge (1 at 2.57, 2 at 2.59 and 2 at 2.86 Å), 6 Rh at 2.82 to 2.90 Å and 2 Pd at 2.93 Å", "Ge1": "5 Rh at 2.45 to 2.51 Å and 4 Pd (2 at 2.59 and 2 at 2.86 Å)", "Ge2": "8 Rh at 2.43 to 2.82 Å and 1 Pd at 2.57 Å"}, "shortest_distances_of_other_pairs_Å": {"Ge–Ge": 3.51}, "lowest_mixture_of_other_formulas": [{"formula": "Rh2Ge", "space_group": "Pnma", "share_of_atoms": 0.5, "formation_energy_eV_per_atom": -0.468, "structure_is_from": "the Materials Project"}, {"formula": "RhPdGe", "space_group": "Pnma", "share_of_atoms": 0.5, "formation_energy_eV_per_atom": -0.512, "structure_is_by_analogy": true}], "energy_above_that_mixture_meV_per_atom": 8}, "notes_on_the_results": {"notes": ["The relaxed crystal is itself among the listed phases, one from Alexandria.", "No lower state came from starting with parallel or opposed spins."]}, "run_times": {"relaxation_and_ground_state": ["The learned potential PET-MAD, first guess at the structure, which DFT may not use (12 atoms): 12 s on 4 vCPUs (Intel Xeon).", "r²SCAN single point, 8 runs (12 atoms): from 13 s (200 k-points, light settings) to 63 s (200 k-points, spin-polarised, light settings) on 4 vCPUs, summing to 5.0 min.", "r²SCAN single point, 4 runs (12 atoms): from 8 s (540 k-points) to 10 s (200 k-points, spin-polarised, light settings) on 16 vCPUs (AMD EPYC), summing to 36 s.", "r²SCAN relaxation (12 atoms, 210 k-points, 6 steps): 39 s on 16 vCPUs (Intel Xeon).", "r²SCAN single point with band energies (12 atoms, 280 k-points, bands at 250 k-points): 15 s on 16 vCPUs (AMD EPYC).", "Together these used 45 vCPU-minutes."]}}